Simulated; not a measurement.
{"formula": "Be2SiO4", "space_group": "R-3", "property": "the elastic constants, and the bulk, shear and Young's moduli", "method": {"name": "small strains, starting from the crystal as relaxed in SCAN", "program": "VASP 6.6.1", "run_in": "SCAN", "as_run": ["VASP strained the relaxed crystal, in SCAN."], "in_general": "The cell is strained slightly along each independent direction, its atoms are relaxed, and the elastic constants are read from the stresses, in the ground state's own method and magnetic order. The moduli are Hill's means for a dense polycrystal at 0 K. They say how a perfect crystal gives at first, and nothing of when it yields or breaks. Our DFT code, VASP or ABINIT gives the forces and stresses, and our own scripts fit the constants to them. Outside our DFT code they also relax the atoms, and they correct VASP's stress for its cutoff."}, "notes": ["VASP strained the relaxed crystal, in SCAN."], "structure": {"cell": {"a": 12.444, "c": 8.23}, "sites": [["Be", "18f", 0.0156, 0.21, 0.4156], ["Be", "18f", 0.0173, 0.2117, 0.0844], ["Si", "18f", 0.0158, 0.2113, 0.75], ["O", "18f", -0.0002, 0.667, 0.5834], ["O", "18f", 0.0867, 0.2087, 0.5848], ["O", "18f", 0.0877, 0.2092, 0.2496], ["O", "18f", 0.0876, 0.2098, 0.9154]], "relaxed_in": "SCAN", "starting_structure": "a measured one from the Crystallography Open Database"}, "values": {"bulk_modulus_in_GPa": 191, "shear_modulus_in_GPa": 105, "Young's_modulus_in_GPa": 267}, "notes_on_the_results": {"notes": ["Elastic constants in GPa (atoms relaxed under strains of about 1%, x along a and y in the plane of a and b): C₁₁ = 336, C₁₂ = 139, C₁₃ = 91.3, C₃₃ = 408, C₄₄ = 93.1, C₁₄ = 0.4, C₁₅ = 0.8.", "A polycrystal, by Hill's mean: bulk modulus 191 GPa, shear modulus 105 GPa, Young's modulus 267 GPa, Poisson's ratio 0.27."]}, "run_times": {"this_calculation": ["The learned potential PET-OMat, finite-difference Hessian to precondition DFT's relaxation, 5 runs (42 atoms): 13 to 27 s each on 4 vCPUs (AMD EPYC), summing to 2.0 min.", "VASP, SCAN relaxation in a fixed cell for the elastic constants, 4 runs (42 atoms, 4×4×4 k-mesh, 6 steps): 19 to 25 min each on 32 vCPUs (AMD EPYC), summing to 83 min.", "VASP, SCAN relaxation in a fixed cell for the elastic constants (42 atoms, 4×4×4 k-mesh, 3 steps): 5.3 min on 16 vCPUs (AMD EPYC).", "Together these used 46 vCPU-hours."]}}